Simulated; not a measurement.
{"formula": "Tl4PbCdO8", "space_group": "R3m", "property": "electric field gradients and quadrupole couplings", "method": {"name": "r²SCAN", "program": "dft", "known_error": "In our tests on 74 crystals, 83 quadrupole couplings of various elements lay typically 10% from the measured ones, and within 25% four times in five, though small ones can be far off."}, "notes": ["The gradients are for atoms at rest. Vzz is the tensor's principal value of largest size. A coupling is the size of eQVzz/h, for the isotope's tabulated quadrupole moment Q (Stone, IAEA, INDC(NDS)-0833, 2021). A site's number counts its element's sites in the structure's order.", "Spin–orbit coupling is left out, which can move the gradients at and beside Tl and Pb. In our tests it moved some heavy elements' by next to nothing, and Bi's in Bi₂Se₃ by over half.", "We haven't compared a gradient at Tl1, Tl2 and Pb with measurement, so the known error doesn't cover it."], "caution": "Some of these results are doubtful; see the notes after them.", "structure": {"cell": {"a": 6.826, "c": 16.681}, "sites": [["Tl", "3a", 0, 0, 0], ["Tl", "9b", 0.1666, 0.8334, 0.4595], ["Pb", "3a", 0, 0, 0.626], ["Cd", "3a", 0, 0, 0.254], ["O", "3a", 0, 0, 0.389], ["O", "3a", 0, 0, 0.8601], ["O", "9b", 0.1444, 0.8556, 0.7106], ["O", "9b", 0.1829, 0.8171, 0.2096]], "relaxed_in": "r²SCAN", "starting_structure": "a calculated one from the Alexandria database"}, "values": {"sites": {"Tl1": {"Vzz_1e21_V_per_m2": 0.54, "asymmetry": 0.0}, "Tl2": {"Vzz_1e21_V_per_m2": -11.7, "asymmetry": 0.85}, "Pb": {"Vzz_1e21_V_per_m2": -8.64, "asymmetry": 0.0}, "Cd": {"Vzz_1e21_V_per_m2": -0.36, "asymmetry": 0.0}, "O1": {"Vzz_1e21_V_per_m2": 1.58, "asymmetry": 0.0, "Vzz_axis": "along c (towards a neighbouring Cd)", "isotope": "17O", "quadrupole_coupling_size_MHz": 0.978, "highest_NQR_line_MHz": 0.293}, "O2": {"Vzz_1e21_V_per_m2": -0.07, "asymmetry": 0.0, "Vzz_axis": "along c (towards a neighbouring Tl)", "isotope": "17O", "quadrupole_coupling_size_MHz": 0.046, "highest_NQR_line_MHz": 0.014}, "O3": {"Vzz_1e21_V_per_m2": 2.63, "asymmetry": 0.12, "Vzz_axis": "towards a neighbouring Pb", "isotope": "17O", "quadrupole_coupling_size_MHz": 1.63, "highest_NQR_line_MHz": 0.487}, "O4": {"Vzz_1e21_V_per_m2": 2.7, "asymmetry": 0.82, "Vzz_axis": "at 21° to its shortest bond (to Pb)", "isotope": "17O", "quadrupole_coupling_size_MHz": 1.67, "highest_NQR_line_MHz": 0.455}}}, "ground_state": {"method": "r²SCAN", "program": "dft", "energy_above_hull_meV_per_atom": 62, "magnetic_order": "none"}, "notes_on_the_results": {"notes": ["At O2, a coarser mesh of k-points changes the gradient by 10%.", "By Löwdin's projections, O1's p orbital along the axis of Vzz holds 1.68 electrons, and the two across it 1.65 each on average; O3's p orbital along the axis of Vzz holds 1.58 electrons, and the two across it 1.65 each on average; O4's p orbital along the axis of Vzz holds 1.64 electrons, and the two across it 1.68 each on average. These counts move charge from anions to cations, so they compare only between sites with like neighbours, and to about 0.03 electron. In our tests an imbalance of under 0.2 electron followed the gradient poorly.", "At Tl1, Tl2, Pb and Cd, a coarser mesh of k-points may change the gradient by up to a quarter, or by 0.04 × 10²¹ V/m² where it is small.", "Where the asymmetry is near 1, Vzz's sign and axis say little.", "The remaining notes are on the crystal's structure and ground state.", "The ground state's bands, in r²SCAN, touch or overlap only slightly, and that functional can close a real gap."]}, "run_times": {"this_property": ["r²SCAN single point with electric field gradients (14 atoms, 1,024 k-points): 37 s on 16 vCPUs (Intel Xeon).", "r²SCAN single point with electric field gradients (14 atoms, 432 k-points): 44 s on 4 vCPUs (Intel Xeon).", "r²SCAN single point (14 atoms, 432 k-points): 2.1 min on 4 vCPUs (Intel Xeon).", "Together these used 21 vCPU-minutes."]}}